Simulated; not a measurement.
{"series": "Ni(CH2CHCH2)(Cp)* → Ni(Cp)* + CH2CHCH2* (Cp is cyclopentadienyl, C5H5) on NiSi₂(111)", "what_changes": "the layer that covers the face", "about": "These values are gathered from the members' own records, and the series may have further members that aren't given here. A pair of members is compared in the methods that have both. The methods disagree on it if two put it in opposite orders, each by more than any stated margin, and it's otherwise too close to tell if one is within that margin. Signs are counted likewise. A percentage is null where the mean size is within the margin. Agreement between methods doesn't show that they're right.", "quantities": [{"quantity": "the top above the free molecule, in eV", "methods_and_checks": ["Plane-wave PAW DFT. rev-vdW-DF2 made the structures and vibrations, from starts that learned potentials proposed, and r²SCAN+rVV10, optB88-vdW and RPBE are single points on those structures. optB88-vdW is close kin to rev-vdW-DF2, so their agreement shows little. RPBE has no dispersion, so it binds large fragments too weakly, to the slab and to each other. A star marks what is adsorbed. Energies are electronic, with no zero-point energy unless they say so. PET-MAD ran with D3 dispersion. A covered cell keeps its whole layer, and no barrier to getting through that is counted. Against 15 barriers of small molecules on Ru, Rh, Ir and NiAl, derived from measurements (three are those of functionals that match molecular beams, one of them RPBE), the mean absolute error was 0.41 eV (46% of the mean size) in rev-vdW-DF2, 0.50 (55%) in r²SCAN+rVV10, 0.35 (39%) in optB88-vdW and 0.16 (18%) in RPBE. On average rev-vdW-DF2 put the 7 from the gas 0.56 eV (77%) too low, the 5 splittings on the surface 0.29 eV (31%) too low and the 3 recombinations 0.28 eV (22%) too high. In rev-vdW-DF2, 29 differences between them of over 0.2 eV (0.87 on average) were 58% off, and 86% had the right sign. So rev-vdW-DF2 missed our pass mark (0.2 eV and 25%, with differences under 50% off and 85% right in sign). RPBE met it. Trends between faces are barely tested. No measured case had a halogen, a precursor or a large ligand, or was on Mo or a silicide. That check is of clean faces. Among spectators only two values were checked, water's binding among O on Ru and CO's barrier to burning among O on Rh (with 0.44 of a layer, against the measured 0.5), and the mean absolute error was 0.18 eV (20% of the mean size) in rev-vdW-DF2, 0.33 (37%) in r²SCAN+rVV10, 0.18 (21%) in optB88-vdW and 0.27 (30%) in RPBE. These are too few for a pass."], "members": [{"member": "none", "rev-vdW-DF2": -1.41, "r²SCAN+rVV10": -1.51, "optB88-vdW": -1.59, "RPBE": -0.18}, {"member": "N(CH3)2*, 3 in the cell, or 2.6 a nm²", "rev-vdW-DF2": -0.93, "r²SCAN+rVV10": -1.01, "optB88-vdW": -1.22, "RPBE": 1.1}, {"member": "CH3*, 6 in the cell, or 5.2 a nm²", "rev-vdW-DF2": -0.15, "r²SCAN+rVV10": -0.18, "optB88-vdW": -0.4, "RPBE": 1.71}, {"member": "H*, 6 in the cell, or 5.2 a nm²", "note": "Its own record lists doubts. ", "rev-vdW-DF2": -1.03, "r²SCAN+rVV10": -1.06, "optB88-vdW": -1.18, "RPBE": 0.31}, {"member": "I*, 6 in the cell, or 5.2 a nm²", "note": "Its own record lists doubts.", "rev-vdW-DF2": -0.33, "r²SCAN+rVV10": -0.69, "optB88-vdW": -0.53, "RPBE": 1.11}, {"member": "Cl*, 9 in the cell, or 7.8 a nm²", "note": "Its own record lists doubts. ", "rev-vdW-DF2": 1.15, "r²SCAN+rVV10": 0.82, "optB88-vdW": 0.9, "RPBE": 2.77}, {"member": "Ni*, 18 in the cell, or 15.6 a nm²", "note": "The reactants are still whole on both sides of this saddle, so it only changes how they're bound.", "rev-vdW-DF2": -1.75, "r²SCAN+rVV10": -2.01, "optB88-vdW": -1.69, "RPBE": 0.12}, {"member": "Si*, 18 in the cell, or 15.6 a nm²", "note": "The reactants are still whole on both sides of this saddle, so it only changes how they're bound. Its own record lists doubts. ", "r²SCAN+rVV10": -0.57, "optB88-vdW": -0.7, "RPBE": 0.64}]}]}